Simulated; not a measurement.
{"formula": "IrSbAs", "space_group": "P2_1/c", "property": "point defect", "of": {"defect": "Sn on As's site"}, "method": {"name": "HSE06 supercell at one k-point, with the atoms held where r²SCAN left them after a search in PBEsol, and corrected for its size", "program": "VASP 6.6.1, with our DFT code for the band gap and the permittivities, and pydefect 0.10.1 for the correction"}, "notes": ["Charges from +1 to −1 were calculated, in a supercell of 48 atoms whose images lie 9.5 Å apart. There, at one mean-value k-point, away from Γ, VASP relaxed eight defect structures with PBEsol, and then, with r²SCAN, the best at each charge that the defect held. A relaxation stops, often at its first step in the second functional, once it is predicted to gain under 4 meV more in the first or 8 meV in the second, and that gain is counted. One that runs out of steps may have up to 50 meV left. The size correction (after Kumagai and Oba) uses a static permittivity of 26 to 28 by axis.", "This method can miss carriers that trap themselves on low-spin Co in its oxides, so it may miss one on Ir here, and a shallow level may in truth be deep.", "Only the nearest neighbours are listed, so longer bonds may be left out.", "A shallow level's depth isn't the hybrid's own, since the model takes its mass and permittivity from the study in r²SCAN."], "caution": "Some of these results are doubtful; see the notes after them.", "structure": {"cell": {"a": 6.383, "b": 6.344, "c": 6.442, "beta": 113.64}, "sites": [["Ir", "4e", 0.2153, 0.008, 0.204], ["Sb", "4e", 0.3459, 0.6276, 0.1301], ["As", "4e", 0.1524, 0.136, 0.8226]], "relaxed_in": "r²SCAN", "starting_structure": "a calculated one from the Alexandria database"}, "values": {"host_band_gap_eV": 1.27, "stable_charges": [0, -1], "transition_levels": [{"charges": "0/-1", "above_valence_band_eV": 0.0, "below_conduction_band_eV": 1.27, "kind": "shallow acceptor"}]}, "ground_state": {"method": "r²SCAN", "program": "our DFT code", "energy_above_hull_meV_per_atom": 0, "magnetic_order": "none"}, "notes_on_the_results": {"notes": ["VASP then ran HSE06 on two of the defect's structures and on the perfect cell, with the atoms held. Those are the states that were stable in r²SCAN or might become so, and the hybrid hasn't tested any other charge. The valence-band top is the perfect cell's highest level, moved by r²SCAN's step from its k-point to the true top, and the gap of 1.3 eV is HSE06's by our DFT code. These values leave out spin–orbit coupling, which narrows the ground state's gap by 0.05 eV.", "As the Fermi level rises through the gap, the defect's charge goes from 0 to −1. (0/−1) is shallow: no deeper state of its hole was found, and a hydrogen-like model with a calculated band mass of 0.38 free-electron masses binds it by under 0.01 eV. No positive state was found to be stable in the gap.", "Counting from the valence-band top, the study from r²SCAN's energies, in the same gap, has (0/−1) shallow, under 0.01 eV from the valence-band top by a hydrogen-like model.", "At a charge of −1, it has 3 Ir at 2.56 to 2.61 Å and 1 Sb at 2.75 Å, where As had 3 Ir at 2.46 Å and 1 Sb at 2.66 Å.", "In HSE06 some of the charge is in a band at a charge of 0, so that state is left out.", "These further numbers aren't settled. A state at a charge of 0 isn't counted, since some of the charge is in a band. If it is counted, then by HSE06's own states, at 0 and −1, (0/−1) lies 0.22 eV above the valence-band top. The energy of so spread a hole depends on the cell. At its one k-point, the perfect crystal's highest filled level lies 0.18 eV below the valence-band top, and the hole gains up to 0.14 eV by exchange with itself.", "The remaining notes are on the crystal's structure and ground state.", "Without spin–orbit coupling, a narrow gap in r²SCAN of a compound of Sb, Te, Hg or Tl can be too wide as well as too narrow."], "on_the_method": {"known_error": "Only two deep acceptors' levels were checked, which were 0.06 and 0.13 eV deeper than measured."}}, "run_times": {"this_property": ["Our DFT code, r²SCAN single point (12 atoms, 40 k-points): 13 s on 4 vCPUs (AMD EPYC).", "Our DFT code, HSE06 single point with band energies (12 atoms, 72 k-points, bands at 5 k-points): 4.0 min on 16 vCPUs (AMD EPYC).", "Our DFT code, r²SCAN single point with band energies (12 atoms, 80 k-points, bands at 4 k-points): 13 s on 4 vCPUs (AMD EPYC).", "Our DFT code, r²SCAN DFPT Γ-point phonons, permittivity and Born charges with their ground state (12 atoms, 96 k-points, 490-point k-mesh for the density and further k-points of its own for the field's response): 3.8 min on 16 vCPUs (AMD EPYC).", "pydefect, finite-size charge corrections, 8 runs: 1 to 3 s each on 4 vCPUs, summing to 14 s.", "Its runs, timed or not, include those on the perfect crystal, and the semilocal search for the defect's structures."]}}